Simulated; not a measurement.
{"formula": "Mg2CoH5", "space_group": "I4mm", "property": "relaxed structure and formation energy", "method": {"name": "r²SCAN", "program": "dft", "known_error": "On compounds other than oxides and halides in our tests, it missed measured formation enthalpies by 0.06 eV per atom and volumes by 1.6% on average. Its competing phases and elements may have used any of our builds. Put on one zero, their energies agreed within 0.13 meV per atom in nine of ten, but about one magnetic run in fifty ended in another state."}, "notes": ["A learned potential took the relaxation's first steps, and DFT finished it. No distortion of lower symmetry was looked for, except any that an order of spins or orbitals brings, so the crystal may be unstable against one.", "The hull is built from a list of measured and predicted phases of these elements, in the same method. Most of those were relaxed by a learned potential and then loosely by DFT, which in a few left the potential's cell as it was.", "In our tests the cohesive energies of 22 transition metals missed by 0.4 eV per atom on average, and a compound carries its elements' errors in proportion.", "The formation energy leaves out zero-point energy, which matters with so much hydrogen.", "A label such as H1 counts that element's sites, in the structure's order."], "caution": "Some of these results are doubtful; see the notes after them.", "values": {"formation_energy_eV_per_atom": -0.287, "energy_above_hull_meV_per_atom": 12, "cohesive_energy_eV_per_atom": 2.77, "band_gap_eV": 0.19, "gap_is_direct": false, "least_direct_gap_eV": 1.59, "density_g_per_cm3": 2.92, "volume_Å3_per_atom": 8.0, "magnetic_order": "none", "dimensions_of_bonding": 3, "is_polar": true, "nearest_neighbours_Å": {"Co–H": 1.51, "Mg–H": 2.2}, "neighbours": {"Mg": "10 H (4 at 2.20, 2 at 2.21 and 4 at 2.33 Å)", "Co": "5 H (4 at 1.51 and 1 at 1.53 Å) [CoH₅ square pyramid]", "H1": "1 Co at 1.53 Å and 4 Mg at 2.21 Å", "H2": "1 Co at 1.51 Å and 4 Mg (2 at 2.20 and 2 at 2.33 Å)"}, "shortest_distances_of_other_pairs_Å": {"Mg–Co": 2.72, "Mg–Mg": 3.12}, "lowest_mixture_of_other_formulas": [{"formula": "MgH2", "space_group": "P4_2/mnm", "share_of_atoms": 0.562, "formation_energy_eV_per_atom": -0.265, "structure_is_from": "the Materials Project"}, {"formula": "Mg3Co2H12", "space_group": "P-4m2", "share_of_atoms": 0.354, "formation_energy_eV_per_atom": -0.256, "structure_is_from": "our own calculations"}, {"formula": "Co", "share_of_atoms": 0.083}], "energy_above_that_mixture_meV_per_atom": -47}, "measured": ["Measured on Mg2CoH5 (P4/nmm): band gap 2.0 eV (empty Mg p-states to valence band edge, X-ray absorption and emission).", "Measured on Mg2CoH5 (P4/nmm): density 2.882 g/cm³.", "Measured on Mg2CoH5 (P4/nmm): density 2.82 g/cm³.", "Measured on Mg2CoH5 (P4/nmm): formation enthalpy -215 kJ/mol.", "Measured on Mg2CoH5 (P4/nmm): formation enthalpy -215 kJ/mol, or -0.279 eV/atom."], "structure": {"cell": {"a": 4.412, "c": 6.574}, "sites": [["Mg", "4b", 0, 0.5, 0], ["Co", "2a", 0, 0, 0.2413], ["H", "2a", 0, 0, 0.0084], ["H", "8c", 0.241, 0.241, 0.2632]], "relaxed_in": "r²SCAN", "before_relaxation": {"source": "a calculated one from the Alexandria database", "space_group": "I4mm", "cell": {"a": 4.418, "c": 6.574}, "sites": [["Mg", "4b", 0, 0.5, 0], ["Co", "2a", 0, 0, 0.2396], ["H", "2a", 0, 0, 0.0033], ["H", "8c", 0.2437, 0.2437, 0.2628]]}}, "notes_on_the_results": {"notes": ["With a gap as narrow as this crystal's, r²SCAN can put the wrong valley lowest, as it does in Ge.", "Through its 10 H, Mg shares faces with 6 Mg and 2 Co, edges with 2 Co, and corners with 10 Mg. Through its 5 H, Co shares faces with 4 Mg, and edges with 4 Mg.", "The formation energy is relative to hcp Mg, ferromagnetic fcc Co (lower in r²SCAN than its usual form) and H₂ molecules.", "The crystal lies 12 meV per atom above another structure of this formula, one from the Materials Project in space group P4/nmm. That structure has a formation energy of −0.299 eV per atom and 8.0 Å³ per atom, and is listed with 16 atoms in its primitive cell. On its own mesh of k-points, that structure's gap is 0.4 eV in r²SCAN (a full calculation, which looks between those k-points, may find it up to 1 eV narrower, or closed). The Materials Project or the COD lists a sample in that space group.", "No moments survive from a start with parallel spins.", "The band gap is indirect, from Γ to the zone-boundary point k = (0.5, 0.5, 0). The least direct gap lies at a point near k = (0.39, 0.39, 0). Here k is in the reciprocal axes of the conventional cell.", "In r²SCAN, a gap as narrow as this crystal's is often half the real one, or less."]}, "run_times": {"relaxation_and_ground_state": ["The learned potential PET-OMat, first guess at the structure, which DFT may not use (8 atoms): 8 s on 4 vCPUs (AMD EPYC).", "r²SCAN single point, 4 runs (8 atoms): from 6 s (600 k-points) to 10 s (200 k-points, spin-polarised, light settings) on 4 vCPUs (Intel Xeon), summing to 30 s.", "r²SCAN relaxation (8 atoms, 7×7×7 k-mesh, 6 steps): 17 s on 4 vCPUs (Intel Xeon).", "r²SCAN single point with band energies, 3 runs (8 atoms, 7×7×7 k-mesh): from 6 s (bands at 10 k-points) to 10 s (bands at 163 k-points) on 4 vCPUs (Intel Xeon), summing to 24 s.", "Together these used 5.3 vCPU-minutes."]}}